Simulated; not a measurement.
{"formula": "ZnSb2", "space_group": "P4_32_12", "property": "refractive index and optical absorption", "method": {"name": "r²SCAN+rVV10 by independent particles, moved to HSE06's gap, without excitons, local fields, phonons or spin–orbit coupling", "program": "dft", "known_error": "In our tests on 54 crystals with direct gaps over 1.2 eV, it missed the refractive index measured below the gap by 3% on average, while Abbe numbers were about a quarter too high, and absorption near the edge was often only half the measured."}, "notes": ["If p, d or f levels of Sb form a band edge, spin–orbit coupling mixes them, which can shrink the spread between polarisations.", "The onsets share the error of HSE06's gap. In our tests on 150 semiconductors to which it gave 1 to 4 eV, HSE06 missed the measured gap by 0.3 eV on average, and was up to about 1 eV too narrow in ionic ones.", "The remaining notes are on the crystal's structure and ground state.", "Without spin–orbit coupling, a narrow gap in r²SCAN+rVV10 of a compound of Sb, Te, Hg or Tl can be too wide as well as too narrow."], "caution": "Some of these results are doubtful; see the notes after them.", "values": {"refractive_index_at_long_wavelengths": 3.51, "electronic_permittivity": 12.3, "refractive_index_at_589_nm": 4.54, "refractive_index_at_589_nm_by_polarisation": {"across c": 4.6, "along c": 4.43}, "birefringence_at_long_wavelengths": 0.053, "birefringence_at_589_nm": 0.161, "abbe_number": null, "onset_of_direct_absorption_at_1_per_μm_eV": 1.52, "onset_above_band_gap_eV": 0.17, "onset_of_direct_absorption_at_10_per_μm_eV": 1.91, "direct_absorption_at_589_nm_per_μm": 16, "efficiency_of_an_ideal_solar_cell_0.5_μm_thick_by_direct_absorption_percent": 28.1}, "structure": {"cell": {"a": 5.919, "c": 20.995}, "sites": [["Zn", "8b", 0.1472, 0.3481, 0.1971], ["Sb", "8b", 0.0192, 0.9818, 0.6262], ["Sb", "8b", 0.1609, 0.6718, 0.452]], "relaxed_in": "r²SCAN+rVV10", "starting_structure": "a guess, made by putting other elements into another crystal's structure, and relaxing or resizing it with learned potentials"}, "ground_state": {"method": "r²SCAN+rVV10", "program": "dft", "energy_above_hull_meV_per_atom": 10, "magnetic_order": "none"}, "notes_on_the_results": {"notes": ["Every transition is moved up by 0.36 eV, which makes the least direct gap 1.42 eV, as in HSE06. The band gap in HSE06 is 1.35 eV, and without phonons nothing is absorbed between the two.", "The transition across r²SCAN+rVV10's least direct gap, at M, is allowed: its Kane energy 2|p|²/m is 2.21 eV, as a mean over polarisations (0.00 across c and 6.6 along c). Several states lie at each end, and the Kane energy is summed over those at one end. Another strong transition lies only 0.11 eV higher, and isn't counted.", "Some polarisation reaches 1 per μm at 1.44 eV, and at 1.56 eV all of them do, a spread of 0.12 eV. By axis, it is first reached at 1.56 eV across c and 1.44 eV along c.", "Up to 8 eV, the mean ε₂, smoothed, has a peak of 18 at 3.9 eV.", "Light of 589 nm lies above the direct gap, so the index there is the real part of a complex one, which we haven't tested and which can change fast with the wavelength. The mean index rises by 0.0677 from 656 to 486 nm, for an Abbe number of 52.4, which doesn't count, since the crystal absorbs at or near those wavelengths.", "Sunlight (AM1.5G) offers 34.7 mA/cm² above the band gap of 1.35 eV, of which a film 500 nm thick on a mirror, with no reflection at its front, absorbs 29.1 by direct transitions. With only the radiative loss of a perfect absorber with that gap, a film's efficiency would be 28.1%.", "Spin–orbit coupling, which is left out, narrows the least direct gap by 0.12 eV, and may move the onsets by as much.", "The remaining notes are on the crystal's structure and ground state.", "The crystal lies 10 meV per atom above another structure of this formula, one built by analogy with a form of ZnAs₂, in space group P2_1/c."]}, "run_times": {"this_property": ["HSE06 single point with band energies (24 atoms, 18 k-points, bands at 6 k-points): 65 s on 32 vCPUs (AMD EPYC).", "r²SCAN+rVV10 single point with independent-particle optics (24 atoms, 32 k-points, 128 empty bands): 12 min on 16 vCPUs (AMD EPYC).", "r²SCAN+rVV10 single point with independent-particle optics (24 atoms, 32 k-points, 1 k-point for the optics, 38 empty bands): 95 s on 4 vCPUs (AMD EPYC).", "Together these used 3.9 vCPU-hours."]}}